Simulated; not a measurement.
{"series": "Adatoms on V(110)", "what_changes": "the adatom", "about": "These values are gathered from the members' own records, and the series may have further members that aren't given here. A pair of members is compared in the methods that have both. The methods disagree on it if two put it in opposite orders, each by more than any stated margin, and it's otherwise too close to tell if one is within that margin. Signs are counted likewise. A percentage is null where the mean size is within the margin. Agreement between methods doesn't show that they're right.", "quantities": [{"quantity": "barrier for hopping, in the easiest direction, in eV", "methods_and_checks": ["Plane-wave PAW in the DFT code. Sites and paths were searched on a learned potential that was corrected to each member's first method, and were converged in every semilocal one, while any hybrid's values are single points. A barrier for hopping is the highest saddle on the lowest route that was found from the adatom's lowest site to a copy of it, less that site's energy. On flat faces, mostly of metals, r²SCAN+rVV10's barriers have a median error of 26% against 87 measurements, which misses our mark of 20%."], "members": [{"member": "H", "note": "Its own record lists a doubt.", "PBEsol": 0.29, "r²SCAN+rVV10": 0.248, "RPBE": 0.266}, {"member": "O", "note": "Its own record lists a doubt.", "PBEsol": 0.562, "r²SCAN+rVV10": 0.571, "RPBE": 0.491}, {"member": "F", "note": "Its own record lists a doubt.", "PBEsol": 0.218, "r²SCAN+rVV10": 0.274, "RPBE": 0.139}, {"member": "Na", "note": "Its own record lists a doubt.", "PBEsol": 0.011, "r²SCAN+rVV10": 0.013, "RPBE": 0.011}, {"member": "Mg", "note": "Its own record lists a doubt.", "PBEsol": 0.01, "r²SCAN+rVV10": 0.032, "RPBE": 0.016}, {"member": "Al", "note": "Its own record lists a doubt.", "PBEsol": 0.066, "r²SCAN+rVV10": 0.109, "RPBE": 0.088}, {"member": "Si", "note": "Its own record lists a doubt.", "PBEsol": 0.219, "r²SCAN+rVV10": 0.37, "RPBE": 0.259}, {"member": "P", "note": "Its own record lists a doubt.", "PBEsol": 0.374, "r²SCAN+rVV10": 0.521, "RPBE": 0.41}, {"member": "S", "note": "Its own record lists a doubt.", "PBEsol": 0.472, "r²SCAN+rVV10": 0.598, "RPBE": 0.469}, {"member": "Ti", "note": "Its own record lists a doubt.", "PBEsol": 0.105, "r²SCAN+rVV10": 0.068, "RPBE": 0.077}, {"member": "V", "note": "Its own record lists a doubt.", "PBEsol": 0.128, "r²SCAN+rVV10": 0.125, "RPBE": 0.105}, {"member": "Cr", "note": "Its own record lists a doubt.", "PBEsol": 0.188, "r²SCAN+rVV10": 0.082, "RPBE": 0.15}, {"member": "Mn", "note": "Its own record lists a doubt.", "PBEsol": 0.201, "r²SCAN+rVV10": 0.157, "RPBE": 0.199}, {"member": "Fe", "note": "Its own record lists a doubt.", "PBEsol": 0.334, "r²SCAN+rVV10": 0.252, "RPBE": 0.269}, {"member": "Co", "note": "Its own record lists a doubt.", "PBEsol": 0.357, "r²SCAN+rVV10": 0.224, "RPBE": 0.337}, {"member": "Ni", "note": "Its own record lists a doubt.", "PBEsol": 0.332, "r²SCAN+rVV10": 0.322, "RPBE": 0.316}, {"member": "Cu", "note": "Its own record lists a doubt.", "PBEsol": 0.212, "r²SCAN+rVV10": 0.194, "RPBE": 0.191}, {"member": "Zn", "note": "Its own record lists a doubt.", "PBEsol": 0.059, "r²SCAN+rVV10": 0.11, "RPBE": 0.051}, {"member": "Ga", "note": "Its own record lists a doubt.", "PBEsol": 0.079, "r²SCAN+rVV10": 0.102, "RPBE": 0.075}, {"member": "Ge", "note": "Its own record lists a doubt.", "PBEsol": 0.162, "r²SCAN+rVV10": 0.28, "RPBE": 0.183}, {"member": "Y", "note": "Its own record lists a doubt.", "PBEsol": 0.018, "r²SCAN+rVV10": 0.075, "RPBE": 0.003}, {"member": "Zr", "note": "Its own record lists a doubt.", "PBEsol": 0.093, "r²SCAN+rVV10": 0.207, "RPBE": 0.092}, {"member": "Nb", "note": "Its own record lists a doubt.", "PBEsol": 0.129, "r²SCAN+rVV10": 0.237, "RPBE": 0.136}, {"member": "Mo", "note": "Its own record lists a doubt.", "PBEsol": 0.238, "r²SCAN+rVV10": 0.31, "RPBE": 0.238}, {"member": "Ru", "note": "Its own record lists a doubt.", "PBEsol": 0.363, "r²SCAN+rVV10": 0.346, "RPBE": 0.362}, {"member": "Rh", "note": "Its own record lists a doubt.", "PBEsol": 0.382, "r²SCAN+rVV10": 0.353, "RPBE": 0.372}, {"member": "Pd", "note": "Its own record lists a doubt.", "PBEsol": 0.347, "r²SCAN+rVV10": 0.344, "RPBE": 0.325}, {"member": "Ag", "note": "Its own record lists a doubt.", "PBEsol": 0.189, "r²SCAN+rVV10": 0.179, "RPBE": 0.16}, {"member": "In", "note": "Its own record lists a doubt.", "PBEsol": 0.026, "r²SCAN+rVV10": 0.017, "RPBE": 0.017}, {"member": "Sn", "note": "Its own record lists a doubt.", "PBEsol": 0.08, "r²SCAN+rVV10": 0.046, "RPBE": 0.075}, {"member": "Sb", "note": "Its own record lists a doubt.", "PBEsol": 0.144, "r²SCAN+rVV10": 0.211, "RPBE": 0.17}, {"member": "Hf", "note": "Its own record lists a doubt.", "PBEsol": 0.093, "r²SCAN+rVV10": 0.211, "RPBE": 0.109}, {"member": "Ta", "note": "Its own record lists a doubt.", "PBEsol": 0.201, "r²SCAN+rVV10": 0.223, "RPBE": 0.214}, {"member": "W", "note": "Its own record lists a doubt.", "PBEsol": 0.335, "r²SCAN+rVV10": 0.399, "RPBE": 0.329}, {"member": "Re", "note": "Its own record lists a doubt.", "PBEsol": 0.429, "r²SCAN+rVV10": 0.475, "RPBE": 0.428}, {"member": "Os", "note": "Its own record lists a doubt.", "PBEsol": 0.465, "r²SCAN+rVV10": 0.467, "RPBE": 0.466}, {"member": "Ir", "note": "Its own record lists a doubt.", "PBEsol": 0.48, "r²SCAN+rVV10": 0.456, "RPBE": 0.475}, {"member": "Pt", "note": "Its own record lists a doubt.", "PBEsol": 0.456, "r²SCAN+rVV10": 0.484, "RPBE": 0.433}, {"member": "Au", "note": "Its own record lists a doubt.", "PBEsol": 0.299, "r²SCAN+rVV10": 0.315, "RPBE": 0.261}, {"member": "Pb", "note": "Its own record lists a doubt.", "PBEsol": 0.043, "r²SCAN+rVV10": 0.051, "RPBE": 0.033}, {"member": "Bi", "note": "Its own record lists a doubt.", "PBEsol": 0.108, "r²SCAN+rVV10": 0.144, "RPBE": 0.129}], "agreement": {"margin": 0.02, "all methods": {"on_each_member's_sign": {"agree": 37, "disagree": 0, "too_close_to_tell": 4}, "on_each_pair's_order": {"agree": 649, "disagree": 69, "too_close_to_tell": 102}}, "r²SCAN+rVV10 against PBEsol": {"on_each_member's_sign": {"agree": 37, "disagree": 0, "too_close_to_tell": 4}, "on_each_pair's_order": {"agree": 658, "disagree": 60, "too_close_to_tell": 102}, "mean_difference": 0.0221, "mean_absolute_difference_as_percent_of_the_mean_size": 22.7, "mean_absolute_difference_in_changes_between_members_as_percent_of_their_mean_size": 41.4}, "RPBE against PBEsol": {"on_each_member's_sign": {"agree": 37, "disagree": 0, "too_close_to_tell": 4}, "on_each_pair's_order": {"agree": 725, "disagree": 5, "too_close_to_tell": 90}, "mean_difference": -0.00898, "mean_absolute_difference_as_percent_of_the_mean_size": 8.5, "mean_absolute_difference_in_changes_between_members_as_percent_of_their_mean_size": 15.8}}}, {"quantity": "adsorption energy, in eV", "methods_and_checks": ["Plane-wave PAW in the DFT code. Sites and paths were searched on a learned potential that was corrected to each member's first method, and were converged in every semilocal one, while any hybrid's values are single points. An adsorption energy is from the clean slab and the free atom, and is negative where the atom binds. Against 26 measured adsorption energies of metal atoms, nearly all on metals, r²SCAN+rVV10's median error is 26% (0.53 eV; always guessing the measured median gives 15%), and it binds too strongly in 21. That misses our mark of 10%."], "members": [{"member": "H", "note": "Its own record lists a doubt.", "PBEsol": -3.447, "r²SCAN+rVV10": -3.377, "RPBE": -3.187}, {"member": "B", "note": "Its own record lists a doubt, and the adatom is only metastable on the surface. A rearranged structure has an adsorption energy of -6.69 eV in PBEsol.", "PBEsol": -6.373, "r²SCAN+rVV10": -5.939, "RPBE": -5.656}, {"member": "C", "note": "Its own record lists a doubt.", "PBEsol": -9.19, "r²SCAN+rVV10": -8.492, "RPBE": -8.271}, {"member": "O", "note": "Its own record lists a doubt.", "PBEsol": -8.622, "r²SCAN+rVV10": -8.069, "RPBE": -7.71}, {"member": "F", "note": "Its own record lists a doubt.", "PBEsol": -6.252, "r²SCAN+rVV10": -5.986, "RPBE": -5.554}, {"member": "Na", "note": "Its own record lists a doubt.", "PBEsol": -2.262, "r²SCAN+rVV10": -2.378, "RPBE": -1.969}, {"member": "Mg", "note": "Its own record lists a doubt.", "PBEsol": -2.149, "r²SCAN+rVV10": -2.271, "RPBE": -1.695}, {"member": "Al", "note": "Its own record lists a doubt.", "PBEsol": -3.801, "r²SCAN+rVV10": -3.704, "RPBE": -3.202}, {"member": "Si", "note": "Its own record lists a doubt.", "PBEsol": -5.439, "r²SCAN+rVV10": -5.214, "RPBE": -4.74}, {"member": "P", "note": "Its own record lists a doubt.", "PBEsol": -6.012, "r²SCAN+rVV10": -5.662, "RPBE": -5.274}, {"member": "S", "note": "Its own record lists a doubt.", "PBEsol": -6.985, "r²SCAN+rVV10": -6.727, "RPBE": -6.159}, {"member": "Ti", "note": "Its own record lists a doubt.", "PBEsol": -5.447, "r²SCAN+rVV10": -4.465, "RPBE": -4.432}, {"member": "V", "note": "Its own record lists a doubt.", "PBEsol": -4.989, "r²SCAN+rVV10": -4.227, "RPBE": -4.122}, {"member": "Cr", "note": "Its own record lists a doubt.", "PBEsol": -3.542, "r²SCAN+rVV10": -2.979, "RPBE": -2.843}, {"member": "Mn", "note": "Its own record lists a doubt.", "PBEsol": -3.776, "r²SCAN+rVV10": -3.214, "RPBE": -2.983}, {"member": "Fe", "note": "Its own record lists a doubt.", "PBEsol": -5.128, "r²SCAN+rVV10": -4.079, "RPBE": -3.919}, {"member": "Co", "note": "Its own record lists a doubt.", "PBEsol": -5.52, "r²SCAN+rVV10": -4.327, "RPBE": -4.274}, {"member": "Ni", "note": "Its own record lists a doubt.", "PBEsol": -5.422, "r²SCAN+rVV10": -4.616, "RPBE": -4.378}, {"member": "Cu", "note": "Its own record lists a doubt.", "PBEsol": -3.872, "r²SCAN+rVV10": -3.854, "RPBE": -3.141}, {"member": "Zn", "note": "Its own record lists a doubt.", "PBEsol": -1.772, "r²SCAN+rVV10": -1.868, "RPBE": -1.164}, {"member": "Ga", "note": "Its own record lists a doubt.", "PBEsol": -3.476, "r²SCAN+rVV10": -3.371, "RPBE": -2.765}, {"member": "Ge", "note": "Its own record lists a doubt.", "PBEsol": -4.903, "r²SCAN+rVV10": -4.663, "RPBE": -4.11}, {"member": "Y", "note": "Its own record lists a doubt.", "PBEsol": -5.251, "r²SCAN+rVV10": -4.999, "RPBE": -4.349}, {"member": "Zr", "note": "Its own record lists a doubt.", "PBEsol": -6.428, "r²SCAN+rVV10": -5.589, "RPBE": -5.316}, {"member": "Nb", "note": "Its own record lists a doubt.", "PBEsol": -6.556, "r²SCAN+rVV10": -5.595, "RPBE": -5.393}, {"member": "Mo", "note": "Its own record lists a doubt.", "PBEsol": -5.896, "r²SCAN+rVV10": -4.571, "RPBE": -4.674}, {"member": "Ru", "note": "Its own record lists a doubt.", "PBEsol": -7.673, "r²SCAN+rVV10": -6.509, "RPBE": -6.295}, {"member": "Rh", "note": "Its own record lists a doubt.", "PBEsol": -7.247, "r²SCAN+rVV10": -6.295, "RPBE": -5.96}, {"member": "Pd", "note": "Its own record lists a doubt.", "PBEsol": -5.168, "r²SCAN+rVV10": -5.073, "RPBE": -4.159}, {"member": "Ag", "note": "Its own record lists a doubt.", "PBEsol": -3.255, "r²SCAN+rVV10": -3.258, "RPBE": -2.504}, {"member": "In", "note": "Its own record lists a doubt.", "PBEsol": -3.145, "r²SCAN+rVV10": -3.112, "RPBE": -2.482}, {"member": "Sn", "note": "Its own record lists a doubt.", "PBEsol": -4.373, "r²SCAN+rVV10": -4.185, "RPBE": -3.629}, {"member": "Sb", "note": "Its own record lists a doubt.", "PBEsol": -4.711, "r²SCAN+rVV10": -4.397, "RPBE": -3.903}, {"member": "Hf", "note": "Its own record lists a doubt.", "PBEsol": -6.364, "r²SCAN+rVV10": -5.768, "RPBE": -5.25}, {"member": "Ta", "note": "Its own record lists a doubt.", "PBEsol": -7.342, "r²SCAN+rVV10": -6.476, "RPBE": -6.053}, {"member": "W", "note": "Its own record lists a doubt.", "PBEsol": -7.211, "r²SCAN+rVV10": -6.139, "RPBE": -5.972}, {"member": "Re", "note": "Its own record lists a doubt.", "PBEsol": -7.573, "r²SCAN+rVV10": -6.638, "RPBE": -6.198}, {"member": "Os", "note": "Its own record lists a doubt.", "PBEsol": -8.842, "r²SCAN+rVV10": -7.857, "RPBE": -7.429}, {"member": "Ir", "note": "Its own record lists a doubt.", "PBEsol": -8.79, "r²SCAN+rVV10": -7.937, "RPBE": -7.413}, {"member": "Pt", "note": "Its own record lists a doubt.", "PBEsol": -7.466, "r²SCAN+rVV10": -7.153, "RPBE": -6.315}, {"member": "Au", "note": "Its own record lists a doubt.", "PBEsol": -4.476, "r²SCAN+rVV10": -4.516, "RPBE": -3.579}, {"member": "Pb", "note": "Its own record lists a doubt.", "PBEsol": -4.126, "r²SCAN+rVV10": -3.953, "RPBE": -3.407}, {"member": "Bi", "note": "Its own record lists a doubt.", "PBEsol": -4.371, "r²SCAN+rVV10": -3.973, "RPBE": -3.572}], "agreement": {"margin": 0.02, "all methods": {"on_each_member's_sign": {"agree": 43, "disagree": 0}, "on_each_pair's_order": {"agree": 830, "disagree": 64, "too_close_to_tell": 9}}, "r²SCAN+rVV10 against PBEsol": {"on_each_member's_sign": {"agree": 43, "disagree": 0}, "on_each_pair's_order": {"agree": 837, "disagree": 59, "too_close_to_tell": 7}, "mean_difference": 0.492, "mean_absolute_difference_as_percent_of_the_mean_size": 9.3, "mean_absolute_difference_in_changes_between_members_as_percent_of_their_mean_size": 22.3}, "RPBE against PBEsol": {"on_each_member's_sign": {"agree": 43, "disagree": 0}, "on_each_pair's_order": {"agree": 867, "disagree": 25, "too_close_to_tell": 11}, "mean_difference": 0.913, "mean_absolute_difference_as_percent_of_the_mean_size": 16.7, "mean_absolute_difference_in_changes_between_members_as_percent_of_their_mean_size": 15.2}}}]}